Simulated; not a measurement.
{"formula": "Ag5Au6Sn", "space_group": "Immm", "property": "Mössbauer parameters", "of": {"nucleus": "119Sn"}, "method": {"name": "r²SCAN", "program": "dft", "known_error": "In our tests its isomer shifts missed 27 measured ones by 0.12 mm/s on average, and its splittings were typically a quarter off, and too large for tin(II)."}, "notes": ["The parameters are for atoms at rest. Velocities are for the γ ray of 23.87 keV. The splitting has the sign of eQVzz, for the excited level's tabulated quadrupole moment Q of −132 mb (Stone, IAEA, INDC(NDS)-0833, 2021).", "The isomer shift is against CaSnO₃ or SnO₂, from the density at the nucleus by a straight line that is fitted to the measured shifts of 27 sites. How well it ranks similar crystals hasn't been tested.", "Spin–orbit coupling is left out, which can move the gradients at and beside Au and Sn. In our tests it moved some heavy elements' by next to nothing, and Bi's in Bi₂Se₃ by over half."], "caution": "Some of these results are doubtful; see the notes after them.", "values": {"sites": {"Sn": {"isomer_shift_mm_per_s": 2.11, "quadrupole_splitting_mm_per_s": -0.11}}}, "structure": {"cell": {"a": 4.186, "b": 8.151, "c": 12.56}, "sites": [["Ag", "2a", 0, 0, 0], ["Ag", "4i", 0, 0, 0.3265], ["Ag", "4j", 0.5, 0, 0.1634], ["Au", "4h", 0, 0.2502, 0.5], ["Au", "8l", 0, 0.2505, 0.1679], ["Sn", "2d", 0.5, 0, 0.5]], "relaxed_in": "r²SCAN", "starting_structure": "a calculated one from the Alexandria database"}, "ground_state": {"method": "r²SCAN", "program": "dft", "energy_above_hull_meV_per_atom": 32, "magnetic_order": "none"}, "notes_on_the_results": {"notes": ["At Sn, a coarser mesh of k-points changes the quadrupole splitting by 0.04 mm/s.", "So its gradient, in 10²¹ V/m², isn't given as a value: Vzz = +1.29 along a and η = 0.59.", "By Löwdin's projections, Sn's valence shell holds 1.68 s and 3.04 p electrons, of which the p orbital along the axis of Vzz holds 0.99 electrons, and the two across it 1.02 each on average. These counts move charge from anions to cations, so they compare only between sites with like neighbours, and to about 0.03 electron. In our tests an imbalance of under 0.2 electron followed the gradient poorly. In a few test crystals an s electron was worth about +3.6 mm/s of shift, and a p electron −0.4."]}, "run_times": {"this_property": ["r²SCAN single point with electric field gradients (12 atoms, 864 k-points): 28 s on 16 vCPUs (Intel Xeon).", "r²SCAN single point with electric field gradients (12 atoms, 384 k-points): 53 s on 4 vCPUs (Intel Xeon).", "r²SCAN single point (12 atoms, 384 k-points): 88 s on 4 vCPUs (Intel Xeon).", "Together these used 17 vCPU-minutes."]}}